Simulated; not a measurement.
{"formula": "BaPb2(BO3)2", "space_group": "P-3", "property": "one free layer's structure and bands, and the energy to peel it off the crystal", "method": {"name": "r²SCAN+rVV10, with HSE06 for the gap that is marked so", "program": "dft", "known_error": "In our tests its exfoliation energies lay within the wide scatter of measurements for three crystals and 35% under the one measurement for a fourth, the gaps of 11 monolayers were on average a fifth narrower than tunnelling spectra give on a substrate (which itself narrows them), and the ionisation energies of three dichalcogenides were within 0.15 eV of the usual values on a substrate, so that with the narrow gaps their affinities came out 0.4 to 0.6 eV too large, while wide-gap BN's ionisation energy was 1.5 eV too small. Those tests were all without HSE06."}, "notes": ["The layer's other figures leave out spin–orbit coupling.", "The layer was relaxed with about 14 Å of vacuum between its images, keeping its symmetry, and wasn't tested for distortions or unstable vibrations. Its cell is converged to about 0.3% by its stress, with any steps made between relaxations in fixed cells.", "The space group and the ground state are the bulk crystal's, as are the sizes of the errors in the later notes, though their warnings about the method hold for the layer too.", "The remaining notes are on the crystal's structure and ground state.", "The gap in r²SCAN+rVV10 is typically 20 to 30% too narrow, by our tests."], "caution": "Some of these results are doubtful; see the notes after them.", "values": {"exfoliation_energy_meV_per_Å2": 13.4, "exfoliation_energy_meV_per_atom": 28, "exfoliation_energy_from_a_better_stacking_meV_per_Å2": 14.5, "layer_band_gap_eV": 4.18, "layer_gap_is_direct": true, "layer_valence_top_at": "M", "layer_conduction_bottom_at": "M", "layer_band_gap_hse06_eV": 4.91, "layer_band_gap_with_spin_orbit_eV": 4.1, "layer_ionisation_energy_eV": 5.26, "layer_electron_affinity_eV": 1.07, "layer_magnetic_order": "none", "layer_thickness_between_outermost_nuclei_Å": 5.97, "layer_strain_when_freed_percent": -0.2, "layer_spacing_in_the_crystal_Å": 8.52, "shortest_contact_between_layers_Å": 3.78}, "structure": {"free_layer": {"layer_group_in_its_standard_setting": "p-3", "cell": {"a": 5.164, "b": 5.164, "gamma": 120.0}, "columns": ["element", "x", "y", "height_Å"], "atoms": [["Ba", 0.0, 0.0, 0.0], ["Pb", 0.3333, 0.6667, -2.986], ["Pb", 0.6667, 0.3333, 2.986], ["B", 0.6667, 0.3333, -1.771], ["B", 0.3333, 0.6667, 1.771], ["O", 0.4196, 0.3689, -1.74], ["O", 0.6311, 0.0507, -1.74], ["O", 0.9493, 0.5804, -1.74], ["O", 0.0507, 0.4196, 1.74], ["O", 0.3689, 0.9493, 1.74], ["O", 0.5804, 0.6311, 1.74]], "relaxed_in": "r²SCAN+rVV10"}, "bulk_crystal": {"cell": {"a": 5.176, "c": 8.523}, "sites": [["Ba", "1a", 0, 0, 0], ["Pb", "2d", "1/3", "2/3", 0.349], ["B", "2d", "1/3", "2/3", 0.7925], ["O", "6g", 0.0517, 0.4194, 0.7964]], "relaxed_in": "r²SCAN+rVV10", "starting_structure": "a calculated one from the Alexandria database"}}, "ground_state": {"method": "r²SCAN+rVV10", "program": "dft", "energy_above_hull_meV_per_atom": 44, "magnetic_order": "none"}, "notes_on_the_results": {"notes": ["By an estimate from runs of rigid layers, the crystal would gain 1.1 meV/Å² by sliding its layers to another stacking.", "Where the edges lie is less sure than the gap, since other valleys may come close.", "In HSE06, by the DFT code, at the same positions and without spin–orbit coupling, the layer's gap is 4.91 eV, direct or nearly so. The crystal's gap in HSE06 is 4.26 eV.", "In the DFT code's r²SCAN+rVV10, the layer's gap is 4.10 eV with spin–orbit coupling and 4.18 eV without.", "The shortest contact between the crystal's layers is Pb–B, which may be partly a chemical bond, unlike those in the van der Waals crystals of our tests."]}, "run_times": {"this_property": ["r²SCAN+rVV10 single point, 7 runs (11 atoms): from 9 s to 21 s (both of those: 100 k-points) on 4 vCPUs (Intel Xeon), summing to 94 s.", "r²SCAN+rVV10 single point (11 atoms, 100 k-points): 15 s on 16 vCPUs (Intel Xeon).", "r²SCAN+rVV10 relaxation in a fixed cell, 3 runs (11 atoms, 25 k-points, cell with vacuum, 5 steps): 7 to 14 s each on 16 vCPUs, summing to 29 s.", "r²SCAN+rVV10 single point with band energies, 2 runs (11 atoms, 25 k-points, bands at 42 k-points, cell with vacuum): 9 to 12 s each on 16 vCPUs (Intel Xeon).", "r²SCAN+rVV10 single point with band energies, 2 runs (11 atoms, 25 k-points, bands at 22 k-points, cell with vacuum): 21 to 22 s each on 4 vCPUs (Intel Xeon).", "HSE06 single point with band energies, 2 runs (11 atoms): 8 s (36 k-points, bands at 4 k-points) and 9 s (16 k-points, bands at 1 k-point, cell with vacuum) on 16 vCPUs (AMD EPYC).", "r²SCAN+rVV10+SOC single point with band energies (11 atoms, 16 k-points, bands at 8 k-points, cell with vacuum): 15 s on 16 vCPUs (Intel Xeon).", "Together these used 35 vCPU-minutes."]}}